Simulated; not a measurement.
{"formula": "BeCr2O4", "space_group": "Pnma", "property": "magnetic ground state among collinear orders", "method": {"name": "r²SCAN+U (U = 1 eV on Cr)", "program": "dft", "known_error": "On oxides and halides with a U in our tests, it told rightly whether a magnet has a net moment or is an antiferromagnet in 158 of 184, missed measured ordered moments by 0.3 μB on average, and gave an order to 10 of 11 that really have none. Its competing phases and elements may have used one too. Put on one zero, their energies agreed within 0.13 meV per atom in nine of ten, but about one magnetic run in fifty ended in another state."}, "notes": ["The moments are spins alone, and a site's is that within a sphere whose radius is about 0.4 of its atom's shortest bond.", "A label such as Cr1 counts that element's sites, in the structure's order.", "In our tests on oxides, the gap in r²SCAN with a U missed measured ones by 0.5 eV on average, and was about as often too wide as too narrow."], "caution": "Some of these results are doubtful; see the notes after them.", "values": {"magnetic_order": "antiferromagnetic", "kind_of_order_is_decided_in_this_method": true, "net_moment_μB_per_formula_unit": 0.0, "site_moments_μB": {"Cr1": [2.41, -2.41], "Cr2": [2.46, -2.46]}, "list_of_orders": [{"order": "the ground state's order (spins opposed in all of the Cr1–Cr1 pairs at 2.86 Å, none of the Cr2–Cr2 pairs at 3.67 Å, all at 5.35 Å and all of the Cr1–Cr1 pairs at 5.41 Å)", "energy_meV_per_magnetic_atom": -10.1}, {"order": "spins opposed in all of the Cr1–Cr1 pairs at 2.86 Å, none of the Cr2–Cr2 pairs at 3.67 Å, all at 5.35 Å and none of the Cr1–Cr1 pairs at 5.41 Å", "energy_meV_per_magnetic_atom": -10.0}, {"order": "spins opposed in all of the Cr1–Cr1 pairs at 2.86 Å, none of the Cr2–Cr2 pairs at 3.67 Å, none at 5.35 Å and all of the Cr1–Cr1 pairs at 5.41 Å", "energy_meV_per_magnetic_atom": -9.6}, {"order": "parallel spins", "energy_meV_per_magnetic_atom": 0}]}, "structure": {"cell": {"a": 9.821, "b": 5.668, "c": 4.559}, "sites": [["Be", "4c", 0.0927, 0.25, 0.4303], ["Cr", "4a", 0, 0, 0], ["Cr", "4c", 0.2689, 0.25, 0.9968], ["O", "4c", 0.0928, 0.25, 0.7751], ["O", "4c", 0.4392, 0.25, 0.2278], ["O", "8d", 0.1631, 0.0231, 0.2593]], "relaxed_in": "r²SCAN+U (U = 1 eV on Cr)", "starting_structure": "a calculated one from the Materials Project"}, "measured": ["The measured magnetic order is antiferromagnetic, in a cycloid with a period of about 65 Å, at 2 K, by neutron diffraction, on a powder (Cein Mandujano et al., arXiv:2303.02806, 2023).", "A real order can be non-collinear, or repeat over a longer distance than any of the few arrangements that are calculated."], "ground_state": {"method": "r²SCAN+U", "program": "dft", "energy_above_hull_meV_per_atom": 0}, "notes_on_the_results": {"notes": ["By their coarse meshes of k-points, the list's energies can be several meV off.", "Spins are opposed in all of the Cr1–Cr1 pairs at 2.83 Å and in half of the Cr1–Cr2 pairs at 3.00 Å.", "This is the lowest state found from 38 collinear starts. The list's distances and energies, per Cr, are from rougher runs with fewer k-points, on the structure relaxed from parallel spins. With the two compared states relaxed and with the full k-points, this state lies 13.3 meV per Cr below parallel spins. The list leaves out further states, from −9.5 up."]}}